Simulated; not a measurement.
{"formula": "La3Cu4Ge2", "space_group": "C2/m", "property": "electric field gradients and quadrupole couplings", "method": {"name": "r²SCAN", "program": "dft", "known_error": "In our tests on 74 crystals, 83 quadrupole couplings of various elements lay typically 10% from the measured ones, and within 25% four times in five, though small ones can be far off."}, "notes": ["The gradients are for atoms at rest. Vzz is the tensor's principal value of largest size. A coupling is the size of eQVzz/h, for the isotope's tabulated quadrupole moment Q (Stone, IAEA, INDC(NDS)-0833, 2021). A site's number counts its element's sites in the structure's order."], "caution": "Some of these results are doubtful; see the notes after them.", "values": {"sites": {"La1": {"Vzz_1e21_V_per_m2": 8.85, "asymmetry": 0.35, "isotope": "139La", "quadrupole_coupling_size_MHz": 44.1, "highest_NQR_line_MHz": 9.33}, "La2": {"Vzz_1e21_V_per_m2": -6.31, "asymmetry": 0.89, "isotope": "139La", "quadrupole_coupling_size_MHz": 31.4, "highest_NQR_line_MHz": 6.16}, "Cu1": {"Vzz_1e21_V_per_m2": 10.2, "asymmetry": 0.08, "Vzz_axis": "at 90° to its shortest bond (to Ge)", "isotope": "63Cu", "quadrupole_coupling_size_MHz": 54.4, "highest_NQR_line_MHz": 27.3}, "Cu2": {"Vzz_1e21_V_per_m2": 9.27, "asymmetry": 0.43, "Vzz_axis": "at 90° to its shortest bond (to Cu)", "isotope": "63Cu", "quadrupole_coupling_size_MHz": 49.3, "highest_NQR_line_MHz": 25.4}, "Ge": {"Vzz_1e21_V_per_m2": 1.72, "asymmetry": 0.01, "isotope": "73Ge", "quadrupole_coupling_size_MHz": 8.14, "highest_NQR_line_MHz": 1.36}}}, "structure": {"cell": {"a": 11.008, "b": 4.283, "c": 8.609, "beta": 105.96}, "sites": [["La", "2a", 0, 0, 0], ["La", "4i", 0.3354, 0, 0.3351], ["Cu", "4i", 0.0558, 0, 0.3905], ["Cu", "4i", 0.2804, 0, 0.944], ["Ge", "4i", 0.3908, 0, 0.7223]], "relaxed_in": "r²SCAN", "starting_structure": "a calculated one from the Alexandria database"}, "ground_state": {"method": "r²SCAN", "program": "dft", "energy_above_hull_meV_per_atom": 37, "magnetic_order": "none"}, "notes_on_the_results": {"notes": ["By Löwdin's projections, Cu1's d orbitals hold 9.70 electrons, and dxy + dx²−y² − (dxz + dyz)/2 − dz² is −0.02, with z along the axis of Vzz; Cu2's d orbitals hold 9.73 electrons, and dxy + dx²−y² − (dxz + dyz)/2 − dz² is −0.01, with z along the axis of Vzz. These counts move charge from anions to cations, so they compare only between sites with like neighbours, and to about 0.03 electron. A positive imbalance makes Vzz more positive, but uneven p orbitals, which aren't counted, often outweigh it.", "At La1, La2 and Ge, a coarser mesh of k-points may change the gradient by up to a quarter, or by 0.04 × 10²¹ V/m² where it is small.", "Where the asymmetry is near 1, Vzz's sign and axis say little."]}, "run_times": {"this_property": ["r²SCAN single point with electric field gradients, 2 runs (9 atoms): 29 s (960 k-points) and 55 s (2,304 k-points) on 16 vCPUs (AMD EPYC).", "r²SCAN single point (9 atoms, 480 k-points): 20 s on 16 vCPUs (AMD EPYC).", "Together these used 28 vCPU-minutes."]}}